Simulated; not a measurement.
{"formula": "La2Pt8As", "space_group": "Amm2", "property": "optical response and colour of a metal", "method": {"name": "r²SCAN", "program": "dft", "known_error": "In our tests on 21 metals, its reflectance near 633 nm missed the measured one by 4 percentage points in the median, but by 19 to 28 in copper, TiN and AuAl₂, and in an earlier test by 38 in VN."}, "notes": ["The spectrum is that of independent particles, without local fields or spin–orbit coupling. The free electrons' damping isn't calculated, but taken as 0.1 eV. The transitions between bands are smeared by 0.1 eV, and their lifetimes, which would smooth peaks and dips, are left out.", "A reflectance is a flat surface's at normal incidence, and the colour is that of its mirror reflection in daylight. They and ε are means over polarisations. The film is free-standing and has that mean ε, and the sunlight is AM1.5G. The sphere is far smaller than the wavelength, and a value for a range is a mean over photon energy.", "r²SCAN misplaces the f levels of La, so the transitions from or to them are unreliable.", "The lowest plasmon is taken as the first energy at which ε₁ rises through zero with an ε₂ under 2, or under 5 if that zero is sharp. The strongest peak of energy loss can lie far higher. Over 8 eV ε₁ often grazes zero, so the plasmon can be many eV wide, and another zero could have counted. Its energy hasn't been tested against measurement."], "structure": {"cell": {"a": 4.289, "b": 17.724, "c": 5.511}, "sites": [["La", "4d", 0, 0.1253, 0], ["Pt", "2a", 0, 0, 0.487], ["Pt", "2b", 0.5, 0, 0.149], ["Pt", "4d", 0, 0.2024, 0.4951], ["Pt", "4e", 0.5, 0.1132, 0.4922], ["Pt", "4e", 0.5, 0.2484, 0.24], ["As", "2b", 0.5, 0, 0.7282]], "relaxed_in": "r²SCAN", "starting_structure": "a calculated one, made by putting other elements into a structure from the Materials Project or the Crystallography Open Database and relaxing it with the learned potential PET-OMat"}, "values": {"unscreened_plasma_energy_of_free_electrons_eV": 3.36, "least_unscreened_plasma_energy_over_polarisations_eV": 2.68, "polarisation_of_plasmon_and_onset": "along a", "lowest_plasmon_eV": 12.54, "interband_onset_eV": null, "reflectance_percent": {"450 nm": 53, "550 nm": 57, "633 nm": 60, "650 nm": 60}, "permittivity_at_633_nm": {"ε1": -4.7, "ε2": 23}, "interband_ε2": {"0.5 eV": 73, "0.75 eV": 49, "1 eV": 43, "1.25 eV": 38, "1.5 eV": 33, "2 eV": 22, "3 eV": 14, "5 eV": 7.4}, "plasmonic_quality_−ε1/ε2_at_633_nm": 0.2, "colour_CIELAB": {"L*": 80, "a*": 2, "b*": 4, "C*": 5}, "sunlight_absorbed_by_an_opaque_piece_percent": 39, "daylight_through_a_10_nm_film_percent": 23, "width_of_hyperbolic_range_eV": 0.0, "absorption_of_a_small_sphere_in_water_um2_per_um3": {"400 to 700 nm": 16, "700 to 1350 nm": 4.1}, "mean_interband_ε2_from_800_to_2500_nm": 44}, "ground_state": {"method": "r²SCAN", "program": "dft", "energy_above_hull_meV_per_atom": 0, "magnetic_order": "none"}, "notes_on_the_results": {"notes": ["The free electrons' plasma energy is 3.36 eV (4.0 along a, 2.7 along b and 3.3 along c). The plasmon is given for light polarised along a, where the crystal conducts best. That polarisation's ε₁ first rises through zero at 6.11 eV, but with an ε₂ of 4.9 that is too damped to count as a plasmon. With such a loss a zero counts only if its width is under a fifth of its energy, and this one's width is more than that energy. The lowest zero that is sharp, or has little loss, is the plasmon at 12.54 eV.", "For light polarised along a, the ε₂ of the transitions between bands is already over 1 at 0.3 eV, the lowest energy that is looked at, so no onset is given. A clear window, in which it stays under 1 just above the plasmon, is looked for only where the plasmon lies under 5 eV.", "At 633 nm, depending on the polarisation, it reflects 63% along a, 60% along b and 58% along c, a contrast of 5 points.", "The absorption of a small sphere of it in water has no strong, clear peak between 0.5 and 5 eV, but rises to 68 μm² per μm³ by 5 eV. The sphere's plasmon needs ε₁ near −3.5 and a small ε₂.", "From 0.3 eV, the lowest energy that is looked at, to 1.55 eV, ε₁ is negative for one polarisation and positive for another, and that is the widest of several such stretches. But to count as hyperbolic it has to be larger in size than ε₂ in both, and no such range is 0.05 eV wide. Within that stretch it comes nearest at 1.04 eV, where ε is −11 + 47i along a, 7.6 + 44i along b and 1.5 + 39i along c."]}, "run_times": {"this_property": ["r²SCAN single point with independent-particle optics (11 atoms, 270 k-points, 135-point k-mesh for the optics, 217 bands, k·p interpolation between the k-points): 3.1 min on 4 vCPUs (AMD EPYC)."]}}